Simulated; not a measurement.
{"formula": "ZrNiAg", "space_group": "P4/nmm", "property": "optical response and colour of a metal", "method": {"name": "r²SCAN", "program": "dft", "known_error": "In our tests on 21 metals, its reflectance near 633 nm missed the measured one by 4 percentage points in the median, but by 19 to 28 in copper, TiN and AuAl₂, and in an earlier test by 38 in VN."}, "notes": ["The spectrum is that of independent particles, without local fields or spin–orbit coupling. The free electrons' damping isn't calculated, but taken as 0.1 eV. The transitions between bands are smeared by 0.1 eV, and their lifetimes, which would smooth peaks and dips, are left out.", "A reflectance is a flat surface's at normal incidence, and the colour is that of its mirror reflection in daylight. They and ε are means over polarisations. The film is free-standing and has that mean ε, and the sunlight is AM1.5G. The sphere is far smaller than the wavelength, and a value for a range is a mean over photon energy.", "r²SCAN puts the filled d bands of Ag too high, so any transitions from them begin too low, in a true metal by some tenths of an eV.", "The lowest plasmon is taken as the first energy at which ε₁ rises through zero with an ε₂ under 2, or under 5 if that zero is sharp. The strongest peak of energy loss can lie far higher. Over 8 eV ε₁ often grazes zero, so the plasmon can be many eV wide, and another zero could have counted. Its energy hasn't been tested against measurement."], "structure": {"origin_choice": 2, "cell": {"a": 3.415, "c": 8.535}, "sites": [["Zr", "2c", 0.25, 0.25, 0.2169], ["Ni", "2c", 0.25, 0.25, 0.9167], ["Ag", "2c", 0.25, 0.25, 0.5857]], "relaxed_in": "r²SCAN", "starting_structure": "a calculated one from the Alexandria database"}, "values": {"unscreened_plasma_energy_of_free_electrons_eV": 3.97, "least_unscreened_plasma_energy_over_polarisations_eV": 3.32, "polarisation_of_plasmon_and_onset": "across c", "lowest_plasmon_eV": 12.09, "interband_onset_eV": null, "reflectance_percent": {"450 nm": 53, "550 nm": 52, "633 nm": 50, "650 nm": 50}, "permittivity_at_633_nm": {"ε1": 11, "ε2": 22}, "interband_ε2": {"0.5 eV": 14, "0.75 eV": 10, "1 eV": 14, "1.25 eV": 17, "1.5 eV": 21, "2 eV": 22, "3 eV": 19, "5 eV": 9.8}, "colour_CIELAB": {"L*": 77, "a*": -1, "b*": -2, "C*": 3}, "sunlight_absorbed_by_an_opaque_piece_percent": 49, "daylight_through_a_10_nm_film_percent": 19, "width_of_hyperbolic_range_eV": 0.0, "absorption_of_a_small_sphere_in_water_um2_per_um3": {"400 to 700 nm": 10, "700 to 1350 nm": 4.5}, "mean_interband_ε2_from_800_to_2500_nm": 15}, "ground_state": {"method": "r²SCAN", "program": "dft", "energy_above_hull_meV_per_atom": 63, "magnetic_order": "none"}, "notes_on_the_results": {"notes": ["The free electrons' plasma energy is 3.97 eV (4.3 across c and 3.3 along c). The plasmon is given for light polarised across c, where the crystal conducts best. That polarisation's ε₁ first rises through zero at 0.81 eV, but with an ε₂ of 14 that is too damped to count as a plasmon. The lowest zero that is sharp, or has little loss, is the plasmon at 12.09 eV.", "Up to 8 eV, the mean ε₂ of the transitions between bands has a local peak of 24 at 2.4 eV. For light polarised across c, the ε₂ of the transitions between bands is already over 1 at 0.3 eV, the lowest energy that is looked at, so no onset is given. A clear window, in which it stays under 1 just above the plasmon, is looked for only where the plasmon lies under 5 eV.", "At 633 nm, depending on the polarisation, it reflects 47% across c and 56% along c, a contrast of 9 points.", "Between 0.5 and 5 eV, a small sphere of it in water absorbs with its most prominent peak at 0.77 eV, where its cross-section for each volume is 5.6 μm² per μm³ and ε is −3.4 + 13i for the polarisation that absorbs most. By 5 eV that cross-section has risen further, to 54. The sphere's plasmon needs ε₁ near −3.5 and a small ε₂.", "From 2.58 eV to 3.05 eV, ε₁ is negative for one polarisation and positive for another, and that is the widest of several such stretches. But to count as hyperbolic it has to be larger in size than ε₂ in both, and no such range is 0.05 eV wide. Within that stretch it comes nearest at 2.80 eV, where ε is 3.5 + 19i across c and −3.0 + 21i along c."]}, "run_times": {"this_property": ["r²SCAN single point with independent-particle optics (6 atoms, 588 k-points, 147-point k-mesh for the optics, 101 bands, k·p interpolation between the k-points): 45 s on 4 vCPUs (AMD EPYC)."]}}